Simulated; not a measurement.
{"formula": "BAs", "space_group": "F-43m", "property": "the elastic constants, and the bulk, shear and Young's moduli", "method": {"name": "small strains, starting from the crystal as relaxed in vdW-DF3-opt2", "program": "VASP 6.6.1", "run_in": "vdW-DF3-opt2", "as_run": ["VASP strained the relaxed crystal, in vdW-DF3-opt2."], "in_general": "The cell is strained slightly along each independent direction, its atoms are relaxed, and the elastic constants are read from the stresses, in the ground state's own method and magnetic order. The moduli are Hill's means for a dense polycrystal at 0 K. They say how a perfect crystal gives at first, and nothing of when it yields or breaks. Our DFT code, VASP or ABINIT gives the forces and stresses, and our own scripts fit the constants to them. Outside our DFT code they also relax the atoms, and they correct VASP's stress for its cutoff."}, "notes": ["VASP strained the relaxed crystal, in vdW-DF3-opt2."], "structure": {"cell": {"a": 4.79}, "sites": [["B", "4a", 0, 0, 0], ["As", "4c", 0.25, 0.25, 0.25]], "relaxed_in": "vdW-DF3-opt2", "starting_structure": "a measured one from the Crystallography Open Database"}, "values": {"bulk_modulus_in_GPa": 134, "shear_modulus_in_GPa": 126, "Young's_modulus_in_GPa": 289}, "notes_on_the_results": {"notes": ["Elastic constants in GPa (atoms relaxed under strains of about 1%): C₁₁ = 270, C₁₂ = 66.7, C₄₄ = 146.", "A polycrystal, by Hill's mean: bulk modulus 134 GPa, shear modulus 126 GPa, Young's modulus 289 GPa, Poisson's ratio 0.14."]}, "run_times": {"this_calculation": ["The learned potential PET-OMat, finite-difference Hessian to precondition DFT's relaxation, 2 runs (2 atoms): 7 s each on 4 vCPUs (AMD EPYC).", "VASP, vdW-DF3-opt2 relaxation in a fixed cell for the elastic constants, 2 runs (2 atoms, 9×9×9 k-mesh, 3 steps): 26 to 45 s each on 16 vCPUs.", "Together these used 20 vCPU-minutes."]}}